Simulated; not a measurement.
{"formula": "KPuSiSe4", "space_group": "P-1", "property": "magnetic ordering temperature, exchange couplings and magnons", "method": {"name": "r²SCAN linear response, with a classical Monte Carlo", "program": "The DFT code and UppASD 6.0.2", "known_error": "Our tests had too few crystals with such spins to give its error."}, "notes": ["These values belong to the calculated collinear order, which may well not be the real one, and another order would have others.", "The spins are turned slightly, with all the electrons free to relax, and the energy is mapped on E = −Σ J e·e over pairs of unit vectors, so a positive J favours parallel spins.", "The response is on a k-mesh of 45 points, with 292 empty bands and a smearing of 0.05 eV.", "The Curie–Weiss temperature is much rougher than an ordering temperature, and can have the wrong sign where couplings compete.", "With the same couplings, quantum spins S would have mean-field and Curie–Weiss temperatures (S + 1)/S times as large as these classical ones.", "The remaining notes are on the crystal's structure and ground state.", "A partly filled 5f shell has several states in r²SCAN, and a calculation can end in one that is up to 0.1 eV per atom above the lowest, with another gap and another ranking of the magnetic orders. An order of the 5f electrons can distort a crystal far more here than it really does: in our tests it strained a cubic one by 3.5%.", "r²SCAN puts the filled 5f levels of plutonium too high and the empty ones too low, so the real gap may be much wider than r²SCAN's.", "With spin–orbit coupling a gap in r²SCAN+rVV10 is usually too narrow, so it needn't be nearer the real one than the gap without.", "r²SCAN+rVV10 can choose the wrong magnetic order, or give one to a crystal that really has none."], "caution": "Some of these results are doubtful; see the notes after them.", "structure": {"cell": {"a": 6.753, "b": 6.926, "c": 8.836, "alpha": 89.48, "beta": 72.14, "gamma": 84.95}, "sites": [["K", "2i", 0.2411, 0.2508, 0.0614], ["Pu", "2i", 0.2659, 0.2902, 0.5524], ["Si", "2i", 0.2813, 0.7504, 0.3167], ["Se", "2i", 0.0784, 0.7696, 0.157], ["Se", "2i", 0.0883, 0.7286, 0.5767], ["Se", "2i", 0.4823, 0.514, 0.7387], ["Se", "2i", 0.4903, 0.9956, 0.2878]], "relaxed_in": "r²SCAN+rVV10", "starting_structure": "a calculated one from the Alexandria database"}, "values": {"curie_temperature_K": null}, "ground_state": {"method": "r²SCAN+rVV10", "program": "dft", "energy_above_hull_meV_per_atom": 0, "magnetic_order": "ferromagnetic", "kind_of_order_is_decided_in_this_method": false}, "notes_on_the_results": {"notes": ["Because of the f moments of Pu, none of the figures below is given as a value.", "In this calculation it is an insulator. Its spins are Pu 5.01 μB, with what they induce around them. Spin–orbit coupling is left out, and the functional describes the f moments of Pu badly, so what follows may be far from the truth.", "The chief couplings in meV, each with the first atom's number of such neighbours: Pu–Pu +4.37 (1 at 4.37 Å), +0.75 (1 at 4.73 Å), +1.33 (1 at 4.80 Å), +0.34 (1 at 5.88 Å), +0.22 (2 at 6.75 Å), +0.05 (2 at 9.33 Å).", "All of one atom's couplings add up to: Pu +7.49 meV. The model fades them out between 7 and 14 Å, and each sum is of the faded ones, though the chief couplings are given whole.", "In the model this order is stable against every small turn, so no spiral, canting or other order lies lower.", "In a classical Monte Carlo (UppASD) it orders at 12 K, against 29 K in mean field. The Curie–Weiss temperature is +29 K for these classical spins.", "Magnons, by UppASD's linear spin-wave theory without anisotropy: their band is 5.5 meV wide, and the stiffness D of ħω = Dq² is 6.5 meV Å², the geometric mean of three principal values that run from 1.5 to 15. That is an exchange stiffness A of 0.07 pJ/m.", "In our tests this response put near neighbours' couplings up to about 4 meV too far in favour of the order that it started from. With couplings as weak as these, that can decide whether the order is stable, and raise its temperature and its magnons' energies and speeds.", "The remaining notes are on the crystal's structure and ground state.", "The crystal's relaxation began in space group P2_1/m with 14 atoms in the primitive cell, and didn't keep that symmetry.", "The ground state's moments on plutonium are the spins alone, without the orbital moments that spin–orbit coupling brings. The real moments on plutonium, and their order, may be quite different, or they may vanish.", "The magnetic order is undecided, since an order that lay near or below parallel spins in rougher runs has no final run on this structure."]}, "run_times": {"this_property": ["r²SCAN single point (28 atoms, 24 k-points, spin-polarised, light settings): 3.1 min on 16 vCPUs (Intel Xeon).", "r²SCAN single point with exchange couplings (28 atoms, 45 k-points, spin-polarised): 36 min on 32 vCPUs (Intel Xeon).", "UppASD, classical Heisenberg Monte Carlo temperature scan with the model's ground state and spin waves (4 spins and 116 couplings per cell, supercells of some thousands of spins): 27 s on 16 vCPUs (AMD EPYC).", "Together these used 20 vCPU-hours."]}}